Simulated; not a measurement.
{"formula": "Cs2RbSr2Br7", "space_group": "I4/mmm", "property": "orbital make-up of the electronic states", "method": {"name": "r²SCAN+rVV10, with Löwdin's projections of the states", "program": "our DFT code", "known_error": "In our tests on 61 crystals, our DFT code and VASP agreed within 0.05 eV on a centre and 1 point on a share nine times in ten, but another choice of orbitals often changes a share by 10 to 60% of itself, and typically moves a centre by 0.1 eV, or by 0.3 for an early metal's d and 0.7 for a metal's p."}, "notes": ["Our DFT code projects the states on free atoms' orbitals, made orthogonal by Löwdin's method, and our own script averages over energy, so counts and shares are approximate.", "A shell's centre is the mean energy of the middle 80% of its filled states, over all its element's atoms, and its marks are the means around their 10% and 90% points. Its count includes its share of the bonds, so a formally empty shell has one too.", "Energies are from the valence-band top, and states are counted down to −17 eV. A shell may have gaps between its marks, so its centre is a mean and needn't be a level. Weight in a distant band can pull a mark far out, and the centre too.", "The shares of the highest filled and the lowest empty state are means over any states that are degenerate with them. Those within 0.3 eV can differ, since a flatter band nearby can outweigh that state.", "The empty d shell of Sr is projected on for the shares, and not for the counts.", "The empty d shell of Cs isn't projected on, so the other atoms' shares take in part of that weight.", "The d shell of Sr is wide enough to take in part of the neighbours' states, so its weight in the filled states can be too high.", "These states are calculated without spin–orbit coupling, which would split Br 4p, Cs 5p and Rb 4p.", "The remaining notes are on the crystal's structure and ground state.", "The gap of a halide in r²SCAN+rVV10 is typically 25 to 35% too narrow, by our tests."], "caution": "Some of these results are doubtful; see the notes after them.", "structure": {"cell": {"a": 5.875, "c": 29.508}, "sites": [["Cs", "4e", 0, 0, 0.1798], ["Rb", "2a", 0, 0, 0], ["Sr", "4e", 0, 0, 0.3991], ["Br", "2b", 0, 0, 0.5], ["Br", "4e", 0, 0, 0.2988], ["Br", "8g", 0, 0.5, 0.0941]], "relaxed_in": "r²SCAN+rVV10", "starting_structure": "a calculated one from the Alexandria database"}, "values": {"filled_shells": {"Cs 5p": {"electrons_per_atom": 6.0, "centre_eV": -6.67, "lower_mark_eV": -6.7, "upper_mark_eV": -6.6}, "Rb 4p": {"electrons_per_atom": 6.0, "centre_eV": -9.66, "lower_mark_eV": -9.7, "upper_mark_eV": -9.6}, "Br 4p": {"electrons_per_atom": 5.8, "centre_eV": -0.87, "lower_mark_eV": -1.7, "upper_mark_eV": -0.2}}, "shares_within_0.3_eV_of_the_valence_band_top_percent": {"Br 4p": 98, "Sr 4d": 1, "the rest": 1}, "shares_within_0.3_eV_of_the_conduction_band_bottom_percent": {"Br 4p": 2, "the rest": 98}, "shares_of_the_highest_filled_state_percent": {"Br 4p": 99}, "shares_of_the_lowest_empty_state_percent": {"the rest": 100}}, "ground_state": {"method": "r²SCAN+rVV10", "program": "our DFT code", "energy_above_hull_meV_per_atom": 64, "magnetic_order": "none"}, "notes_on_the_results": {"notes": ["The highest energy at which Cs 5p holds most of the states is −6.62 eV, and the next band begins 4.15 eV above that. The highest energy at which Rb 4p holds most of the states is −9.62 eV, and the next band begins 2.90 eV above that.", "The rest of the states lies in shells that aren't named, such as most elements' outer s, or in no orbital, as between the atoms. At the conduction-band bottom it is so large that the named shells are a poor description. Most metals' empty p shells aren't projected on, so their neighbours' counts and shares take in part of that weight."]}, "run_times": {"this_property": ["Our DFT code, r²SCAN+rVV10 single point with density of states, 2 runs (12 atoms, 5×5×5 k-mesh, 10×10×10 k-mesh for the density of states): 47 to 48 s each on 16 vCPUs (Intel Xeon).", "Of these, the runs added for the analysis of the shells (methods run: r²SCAN+rVV10) used 13 vCPU-minutes.", "Of these, the runs added for the analysis of the band edges (methods run: r²SCAN+rVV10) used 13 vCPU-minutes.", "A calculation may also rest on runs that weren't added for it."]}}